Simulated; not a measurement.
{"formula": "Ra2YbRuO6", "space_group": "Fm-3m", "property": "band gap", "method": {"name": "HSE06, without phonons or spin–orbit coupling", "program": "dft", "known_error": "In our one test on a magnet of a 4d or 5d metal HSE06's gap was about 2 eV wider than the measured one, and in 44 magnetic insulators of 3d metals it missed by 0.7 eV on average."}, "notes": ["Whether the gap is direct is judged in the zone of the magnetic cell, which is twice as large as the crystal's primitive cell and folds its bands.", "HSE06 with spin–orbit coupling isn't set up here for magnets.", "Spin–orbit coupling, which is left out, splits a partly filled f shell, and may change this gap markedly.", "The remaining notes are on the crystal's structure and ground state.", "Nearly all the compounds of Ra from which the hull is built are copies of like elements' compounds, so a missing competing phase is likelier than usual.", "r²SCAN binds trivalent Yb too weakly, by about 0.6 eV for each Yb atom beyond its usual error, and divalent YbCl₂ by 0.4, in our tests against measurement. It also puts Yb's filled 4f levels too high, which narrows the gap of a compound of divalent Yb or closes it.", "r²SCAN can choose the wrong magnetic order, or give one to a crystal that really has none."], "caution": "Some of these results are doubtful; see the notes after them.", "structure": {"cell": {"a": 8.385}, "sites": [["Ra", "8c", 0.25, 0.25, 0.25], ["Yb", "4a", 0, 0, 0], ["Ru", "4b", 0.5, 0.5, 0.5], ["O", "24e", 0.2647, 0, 0]], "relaxed_in": "r²SCAN", "starting_structure": "a guess, made by putting other elements into another crystal's structure, with its cell estimated from like compounds, by learned potentials and a fit to DFT's volumes"}, "values": {"band_gap_eV": 2.22, "gap_type": "indirect", "least_direct_gap_eV": 2.28, "band_gap_with_spin_orbit_eV": null}, "ground_state": {"method": "r²SCAN", "program": "dft", "energy_above_hull_meV_per_atom": 0, "band_gap_eV": 0.42, "magnetic_order": "antiferromagnetic", "kind_of_order_is_decided_in_this_method": false}, "notes_on_the_results": {"notes": ["HSE06 can hold up moments and open a false gap in a compound of a 4d or 5d metal that is really a metal, as many ruthenates and molybdates are.", "The remaining notes are on the crystal's structure and ground state.", "Two compounds that might be among its lowest competing phases, Ra₃YbRu₂O₉ (structure by analogy, space group P6_3/mmc, with 30 atoms in its primitive cell) and Ra₄YbRu₃O₁₂ (structure by analogy, space group R-3m, with 20 atoms in its primitive cell), went uncalculated, so the energy above the hull may be too low.", "The magnetic order is undecided, since the states that were compared may fill their orbitals differently.", "The ground state leaves out spin–orbit coupling, which is strong on Ru, and can change or remove the moments, and with them the order and any gap."]}, "run_times": {"this_property": ["HSE06 single point with band energies, with its SCF unconverged (20 atoms, 18 k-points, bands at 8 k-points, spin-polarised): 77 s on 32 vCPUs (Intel Xeon).", "HSE06 single point with band energies (20 atoms, 18 k-points, bands at 8 k-points, spin-polarised): 22 min on 32 vCPUs (Intel Xeon).", "Together these used 12 vCPU-hours."]}}